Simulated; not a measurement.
{"formula": "ScBO3", "space_group": "R-3c", "property": "Seebeck coefficient against doping and temperature", "of": {"carriers": "electrons"}, "method": {"name": "Boltzmann equation at a constant relaxation time, on HSE06's bands with spin–orbit coupling, as our own script fitted them to its levels and r²SCAN's", "program": "The DFT code and BoltzTraP2 26.3.1"}, "notes": ["BoltzTraP2 interpolated the bands from 204 k-points that symmetry leaves distinct, and misses further points near the edges by about 2 meV.", "Each mass is that of one parabolic band with as many electrons and the same conductivity or Seebeck coefficient.", "The values without an axis are for grains of all orientations side by side.", "While one sign of carrier conducts, the coefficient depends on how the relaxation time changes with energy, and not on its length. The second set of values has scattering in proportion to the density of states, which in doped crystals missed measurements by more, nearly always falling short, and sometimes had the wrong sign.", "Doping only moves the Fermi level in the static crystal's bands, which is crude at 10²¹ per cm³. Phonon drag and polarons are left out, and whether the crystal can be so doped or so heated isn't calculated.", "The remaining notes are on the crystal's structure and ground state.", "The gap in r²SCAN is typically 20 to 30% too narrow, by our tests."], "caution": "Some of these results are doubtful; see the notes after them.", "values": {"net_doping_per_cm3": [1e+18, 1e+19, 1e+20, 1e+21], "seebeck_coefficient_microvolt_per_K": {"300 K": [-632, -434, -241, -85], "600 K": [-724, -526, -330, -150], "900 K": [-779, -581, -384, -196]}, "seebeck_coefficient_with_scattering_by_density_of_states_microvolt_per_K": {"300 K": [-578, -380, -192, -50], "600 K": [-667, -469, -274, -98], "900 K": [-718, -520, -322, -135]}, "seebeck_coefficient_by_axis_microvolt_per_K": {"a": {"300 K": [-632, -434, -241, -86], "600 K": [-725, -527, -330, -151], "900 K": [-781, -583, -386, -198]}, "c": {"300 K": [-631, -433, -241, -85], "600 K": [-723, -525, -328, -148], "900 K": [-775, -577, -380, -191]}}, "conductivity_over_relaxation_time_1e18_per_ohm_m_s": {"300 K": [0.019, 0.19, 1.9, 17], "600 K": [0.018, 0.18, 1.7, 16], "900 K": [0.015, 0.15, 1.5, 14]}, "conductivity_over_relaxation_time_by_axis_1e18_per_ohm_m_s": {"a": {"300 K": [0.019, 0.19, 1.9, 17], "600 K": [0.018, 0.17, 1.7, 16], "900 K": [0.015, 0.15, 1.5, 14]}, "c": {"300 K": [0.019, 0.19, 1.9, 18], "600 K": [0.018, 0.18, 1.7, 16], "900 K": [0.015, 0.15, 1.5, 14]}}, "fermi_level_above_the_conduction_band_bottom_eV": {"300 K": [-0.12, -0.06, 0.0, 0.11], "600 K": [-0.31, -0.19, -0.07, 0.09], "900 K": [-0.52, -0.34, -0.16, 0.05]}, "conductivity_mass_in_electron_masses": {"300 K": [1.5, 1.5, 1.5, 1.6], "600 K": [1.6, 1.6, 1.6, 1.7], "900 K": [1.8, 1.8, 1.8, 2.0]}, "seebeck_mass_in_electron_masses": {"300 K": [2.9, 2.9, 2.9, 3.0], "600 K": [3.0, 3.0, 3.0, 3.0], "900 K": [3.0, 3.1, 3.1, 3.1]}, "highest_power_factor_over_relaxation_time_1e10_W_per_m_K2_s": {"300 K": 14, "600 K": 36, "900 K": 55}, "doping_at_that_power_factor_per_cm3": {"300 K": 4e+20, "600 K": 1e+21, "900 K": 1e+21}, "seebeck_coefficient_at_that_power_factor_microvolt_per_K": {"300 K": -139, "600 K": -150, "900 K": -196}, "gap_of_these_bands_eV": 6.3}, "structure": {"cell": {"a": 4.763, "c": 15.302}, "sites": [["Sc", "6b", 0, 0, 0], ["B", "6a", 0, 0, 0.25], ["O", "18e", 0.2893, 0, 0.25]], "relaxed_in": "r²SCAN", "starting_structure": "a measured one from the Crystallography Open Database"}, "ground_state": {"method": "r²SCAN", "program": "dft", "energy_above_hull_meV_per_atom": 0, "magnetic_order": "none"}, "notes_on_the_results": {"notes": ["The bands are r²SCAN's, corrected by a fit to HSE06's own levels at 56 k-points. Near the edges the fit misses a point that is left out of it by about 4 meV, on average.", "The bands have a gap of 6.30 eV, against a gap of 4.80 eV in r²SCAN with spin–orbit coupling.", "Within 0.3 eV of their bottom, the conduction bands have minima at the zone-boundary point k = (0, 0.5, 1) (3 valleys). Here k is in the reciprocal axes of the conventional cell. Valleys with a barrier of under 15 meV between them count as one.", "The highest power factor is sought among the dopings of 10¹⁷ to 10²¹ per cm³ that give the coefficient the carriers' own sign, and leave the Fermi level within 0.5 eV of the gap. At 600 and 900 K it is still rising at one of those limits."], "on_the_method": {"known_error": "In our only tests with gaps over 1 eV in r²SCAN, on three oxides and TiCoSb, whose gaps reach 2.2 eV, it fell short of all 14 measured coefficients, typically by a third."}}, "run_times": {"this_property": ["r²SCAN+SOC single point with band energies, 3 runs (10 atoms, 108 k-points): from 8 s (bands at 34 k-points) to 13 s (bands at 153 k-points) on 16 vCPUs (AMD EPYC), summing to 31 s.", "r²SCAN+SOC single point with band energies (10 atoms, 108 k-points, bands at 13 k-points): 11 s on 4 vCPUs (AMD EPYC).", "Gaussian-process model of a hybrid's correction to the bands, 3 runs: 1 to 2 s each on 4 vCPUs (AMD EPYC), summing to 5 s.", "HSE06+SOC single point with band energies, 2 runs (10 atoms, 4×4×4 k-mesh, light settings): 44 s (bands at 24 k-points) and 46 s (bands at 19 k-points) on 16 vCPUs (AMD EPYC).", "BoltzTraP2, band interpolation and Boltzmann transport (10 atoms, 13 bands, 204 irreducible k-points): 12 s on 4 vCPUs (AMD EPYC).", "BoltzTraP2, band interpolation and search for valleys (10 atoms, 13 bands, 204 irreducible k-points): 3 s on 4 vCPUs (AMD EPYC).", "Together these used 34 vCPU-minutes."]}}